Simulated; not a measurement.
{"formula": "BaIn2(P2O7)2", "space_group": "C2/c", "property": "surface energy and band edges", "of": {"face": "(1 1 2)", "terminations": ["half a plane of O, with O (out of 3 O) at 0.22 Å, BaP (out of BaP2) at 0.47 Å, 2 O (out of 3 O) at 0.69 Å, half a plane of O at 0.89 Å and O at 1.42 Å beneath it as cut", "half a plane of O, with O (out of 3 O) at 0.22 Å, P (out of BaP2) at 0.50 Å, 2 O (out of 3 O) at 0.69 Å, half a plane of O at 0.89 Å and O at 1.42 Å beneath it as cut"]}, "method": {"name": "r²SCAN on a slab", "program": "dft"}, "notes": ["The cut isn't flat, but goes round some atoms.", "The cut breaks 6.7 Ba–O (2.82 to 3.35 Å), 5.4 In–O (2.10 to 2.18 Å) and 1.3 P–O (1.60 Å) bonds per nm², for the two new faces together.", "The slab's two sides differ, so its energy and stress are their means, and any pair of numbers is in the order of the terminations.", "The slab is bare and stoichiometric. A learned potential (PET-OMat) chose its cut.", "The remaining notes are on the crystal's structure and ground state.", "The gap in r²SCAN is typically 20 to 30% too narrow, by our tests."], "caution": "Some of these results are doubtful; see the notes after them.", "values": {"mean_surface_energy_J_per_m2": null, "ionisation_energy_eV": null, "electron_affinity_eV": null}, "structure": {"cell": {"a": 10.946, "b": 10.685, "c": 9.914, "beta": 103.54}, "sites": [["Ba", "4c", 0.25, 0.25, 0], ["In", "4a", 0, 0, 0], ["In", "4e", 0, 0.4462, 0.25], ["P", "8f", 0.0559, 0.309, 0.5605], ["P", "8f", 0.2245, 0.0449, 0.3002], ["O", "8f", 0.0158, 0.1785, 0.5941], ["O", "8f", 0.0373, 0.402, 0.9017], ["O", "8f", 0.0683, 0.3198, 0.4129], ["O", "8f", 0.1347, 0.0863, 0.1666], ["O", "8f", 0.1637, 0.0143, 0.418], ["O", "8f", 0.187, 0.4386, 0.2143], ["O", "8f", 0.1905, 0.3301, 0.6639]], "relaxed_in": "r²SCAN", "starting_structure": "a calculated one from the Materials Project", "slab": {"atoms": 210, "thickness_A": 18.9, "surface_cell": {"a": 7.65, "b": 19.57, "gamma": 96.0}}}, "ground_state": {"method": "r²SCAN", "program": "dft", "energy_above_hull_meV_per_atom": 0, "magnetic_order": "none"}, "notes_on_the_results": {"notes": ["As cut, the slab has an electric field inside, from a polar cut or from charge that passes between its sides, and it wasn't relaxed. Another termination of this face needn't have one. Such a field tilts a slab's levels, and makes its energy depend on its thickness. So its figures are unreliable, and none is given as a value."], "on_the_method": {"known_error": "None applies, since it gives no value."}}, "run_times": {"this_property": ["The learned potential PET-OMat, first guess at the structure, which DFT may not use (42 atoms): 12 s on 4 vCPUs (AMD EPYC).", "The learned potential PET-OMat, screening and relaxations of candidate slabs, 5 runs (at most 128 atoms): from 4.5 min (1 face) to 18 min (12 faces) on 16 vCPUs (AMD EPYC), summing to 45 min.", "r²SCAN relaxation in a fixed cell, 4 runs (4 k-points, cell with vacuum): from 64 s (84 atoms, 6 steps) to 5.8 min (210 atoms, 10 steps) on 16 vCPUs (AMD EPYC), summing to 13 min.", "r²SCAN single point, 23 runs: from 12 s (42 atoms, 24 k-points) to 25 min (210 atoms, 24 k-points, cell with vacuum) on 16 vCPUs (AMD EPYC), summing to 2.3 h.", "r²SCAN single point (42 atoms, 20 k-points): 35 s on 4 vCPUs (AMD EPYC).", "r²SCAN single point with band energies, 2 runs (bands at 14 k-points, cell with vacuum): 2.6 min (126 atoms, 6 k-points) and 6.8 min (210 atoms, 4 k-points) on 16 vCPUs (AMD EPYC).", "r²SCAN single point with band energies, 2 runs (42 atoms, bands at 1 k-point): 20 s (12 k-points) and 26 s (18 k-points) on 4 vCPUs (AMD EPYC).", "HSE06 single point (42 atoms, 12 k-points): 24 s on 16 vCPUs (AMD EPYC).", "HSE06 single point (84 atoms, 4 k-points, cell with vacuum): 3.2 min on 16 vCPUs (AMD EPYC).", "Together these used 56 vCPU-hours.", "These runs were for 6 cuts of its faces together."]}}